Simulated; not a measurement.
{"formula": "Hf3Rh4Al8", "space_group": "Fm-3m", "property": "relaxed structure and formation energy", "method": {"name": "r²SCAN", "program": "dft", "known_error": "On alloys and other crystals with few anions or none in our tests, it missed measured formation enthalpies by 0.05 eV per atom and volumes by 1.5% on average. Its competing phases and elements may have used any of our builds. Put on one zero, their energies agreed within 0.13 meV per atom in nine of ten, but about one magnetic run in fifty ended in another state."}, "notes": ["A learned potential took the relaxation's first steps, and DFT finished it. No distortion of lower symmetry was looked for, except any that an order of spins or orbitals brings, so the crystal may be unstable against one.", "The values with spin–orbit coupling rest on a further run, with no atom moved. All the others leave it out.", "The hull is built from a list of measured and predicted phases of these elements, in the same method. Most of those were relaxed by a learned potential and then loosely by DFT, which in a few left the potential's cell as it was.", "In our tests the cohesive energies of 22 transition metals missed by 0.4 eV per atom on average, and a compound carries its elements' errors in proportion.", "The states at the Fermi level are averaged over about 0.1 eV.", "A label such as Rh1 counts that element's sites, in the structure's order.", "The formation energy is relative to hcp Hf, fcc Rh and fcc Al.", "Our list of phases has no other structure of this formula, so none was compared."], "values": {"formation_energy_eV_per_atom": -0.873, "energy_above_hull_meV_per_atom": 15, "cohesive_energy_eV_per_atom": 5.51, "band_gap_eV": 0.0, "states_at_fermi_level_per_eV_per_atom": 0.27, "unenhanced_sommerfeld_coefficient_mJ_per_K2_per_mol_of_atoms": 0.64, "density_g_per_cm3": 8.28, "volume_Å3_per_atom": 15.56, "magnetic_order": "none", "formation_energy_with_spin_orbit_eV_per_atom": -0.873, "band_gap_with_spin_orbit_eV": 0.0, "states_at_fermi_level_with_spin_orbit_per_eV_per_atom": 0.27, "dimensions_of_bonding": 3, "is_polar": false, "nearest_neighbours_Å": {"Rh–Al": 2.51, "Hf–Rh": 2.56}, "neighbours": {"Hf": "5 Rh (1 at 2.56 and 4 at 3.12 Å) and 8 Al (4 at 2.93 and 4 at 2.98 Å)", "Rh1": "6 Hf at 2.56 Å [octahedron]", "Rh2": "8 Al at 2.57 Å [cube]", "Rh3": "8 Al (4 at 2.51 and 4 at 2.70 Å) and 4 Hf at 3.12 Å [icosahedron]", "Al1": "3 Rh at 2.51 Å, 6 Al (3 at 2.74 and 3 at 2.94 Å) and 3 Hf at 2.93 Å [icosahedron]", "Al2": "4 Rh (1 at 2.57 and 3 at 2.70 Å), 6 Al (3 at 2.74 and 3 at 2.97 Å) and 3 Hf at 2.98 Å"}, "shortest_distances_of_other_pairs_Å": {"Hf–Hf": 3.62}, "lowest_mixture_of_other_formulas": [{"formula": "Hf6Rh7Al16", "space_group": "Fm-3m", "share_of_atoms": 0.859, "formation_energy_eV_per_atom": -0.862, "structure_is_from": "the Materials Project"}, {"formula": "RhAl", "space_group": "Pm-3m", "share_of_atoms": 0.074, "formation_energy_eV_per_atom": -1.167, "structure_is_from": "the Materials Project"}, {"formula": "HfRhAl", "space_group": "Pnma", "share_of_atoms": 0.067, "formation_energy_eV_per_atom": -0.913, "structure_is_from": "our own calculations"}], "energy_above_that_mixture_meV_per_atom": 15}, "structure": {"cell": {"a": 12.313}, "sites": [["Hf", "24e", 0.2079, 0, 0], ["Rh", "4a", 0, 0, 0], ["Rh", "4b", 0.5, 0.5, 0.5], ["Rh", "24d", 0, 0.25, 0.25], ["Al", "32f", 0.1655, 0.1655, 0.1655], ["Al", "32f", 0.3793, 0.3793, 0.3793]], "relaxed_in": "r²SCAN", "before_relaxation": {"source": "a calculated one from the Alexandria database", "space_group": "Fm-3m", "cell": {"a": 12.385}, "sites": [["Hf", "24e", 0.2084, 0, 0], ["Rh", "4a", 0, 0, 0], ["Rh", "4b", 0.5, 0.5, 0.5], ["Rh", "24d", 0, 0.25, 0.25], ["Al", "32f", 0.1642, 0.1642, 0.1642], ["Al", "32f", 0.3791, 0.3791, 0.3791]]}}, "notes_on_the_results": {"notes": ["No lower state came from starting with parallel or opposed spins."]}, "run_times": {"relaxation_and_ground_state": ["The learned potential PET-MAD, first guess at the structure, which DFT may not use (30 atoms): 11 s on 4 vCPUs (AMD EPYC).", "r²SCAN single point, 5 runs (30 atoms): from 10 s (4×4×4 k-mesh, light settings) to 29 s (3×3×3 k-mesh, spin-polarised) on 4 vCPUs (Intel Xeon), summing to 1.8 min.", "r²SCAN single point, 6 runs: from 11 s (30 atoms, 6×6×6 k-mesh) to 1.7 min (60 atoms, 32 k-points, spin-polarised, light settings) on 16 vCPUs (Intel Xeon), summing to 4.3 min.", "r²SCAN relaxation (30 atoms, 5×5×5 k-mesh, 5 steps): 16 s on 16 vCPUs (Intel Xeon).", "r²SCAN single point with band energies (30 atoms, 5×5×5 k-mesh, bands at 29 k-points): 18 s on 16 vCPUs (Intel Xeon).", "r²SCAN single point with density of states (30 atoms, 4×4×4 k-mesh, 8×8×8 k-mesh for the density of states): 25 s on 16 vCPUs (Intel Xeon).", "r²SCAN+SOC single point with density of states (30 atoms, 4×4×4 k-mesh, 8×8×8 k-mesh for the density of states): 64 s on 16 vCPUs (Intel Xeon).", "Together these used 1.8 vCPU-hours."]}}